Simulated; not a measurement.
{"formula": "ScMnFeB2", "space_group": "I-4m2", "property": "Bader charges", "method": {"name": "r²SCAN, with Bader's analysis of the density", "program": "our DFT code", "known_error": "In our tests on over 100 crystals, our DFT code's and VASP's mean charges of an element differed by 0.01 e in the median, and by about 0.3 e at most, in perchlorates, where our DFT code's match a calculation with all the electrons."}, "notes": ["A Bader charge is not an oxidation state: in a salt it's usually smaller, and in an alloy it also counts how the atoms share the space.", "Our own script averages the atoms' charges, and gives any maximum of the density on a bond between two like atoms of a non-metal or metalloid to those atoms.", "Electrons between the atoms, as in an electride, count as an atom's unless the density has a maximum there.", "The remaining notes are on the crystal's structure and ground state.", "r²SCAN puts the magnetic metals Cr, Fe and Co too low in energy beside many of their compounds, so one that has been made can seem unstable, most of all where that element is among its competing phases.", "r²SCAN can give a metal moments that are too large, or that the real one lacks, and can choose the wrong order."], "structure": {"cell": {"a": 3.413, "c": 9.125}, "sites": [["Sc", "2a", 0, 0, 0], ["Mn", "2c", 0, 0.5, 0.25], ["Fe", "2d", 0, 0.5, 0.75], ["B", "4e", 0, 0, 0.3992]], "relaxed_in": "r²SCAN", "starting_structure": "a calculated one from the Alexandria database"}, "values": {"mean_charges_e": {"Sc": 1.64, "Mn": 0.32, "Fe": 0.0, "B": -0.98}, "mean_basin_volumes_Å3": {"Sc": 9.4, "Mn": 10.7, "Fe": 11.3, "B": 10.9}}, "ground_state": {"method": "r²SCAN", "program": "our DFT code", "energy_above_hull_meV_per_atom": 66, "magnetic_order": "antiferromagnetic"}, "run_times": {"this_property": ["Our DFT code, r²SCAN single point with Bader charges (20 atoms, 400 k-points, spin-polarised): 71 s on 16 vCPUs (Intel Xeon)."]}}